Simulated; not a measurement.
{"formula": "AgScSe2", "space_group": "P2_12_12_1", "property": "orbital make-up of the electronic states", "method": {"name": "r²SCAN, with Löwdin's projections of the states", "program": "our DFT code", "known_error": "In our tests on 61 crystals, our DFT code and VASP agreed within 0.05 eV on a centre and 1 point on a share nine times in ten, but another choice of orbitals often changes a share by 10 to 60% of itself, and typically moves a centre by 0.1 eV, or by 0.3 for an early metal's d and 0.7 for a metal's p."}, "notes": ["Our DFT code projects the states on free atoms' orbitals, made orthogonal by Löwdin's method, and our own script averages over energy, so counts and shares are approximate.", "A shell's centre is the mean energy of the middle 80% of its filled states, over all its element's atoms, and its marks are the means around their 10% and 90% points. Its count includes its share of the bonds, so a formally empty shell has one too.", "Energies are from the valence-band top, and states are counted down to −12 eV, or −17 for Sc 3d and Se 4p. A shell may have gaps between its marks, so its centre is a mean and needn't be a level. Weight in a distant band can pull a mark far out, and the centre too.", "The shares of the highest filled and the lowest empty state are means over any states that are degenerate with them. Those within 0.3 eV can differ, since a flatter band nearby can outweigh that state.", "The rest of the states lies in shells that aren't named, such as most elements' outer s, or in no orbital, as between the atoms. Most metals' empty p shells aren't projected on, so their neighbours' counts and shares take in part of that weight.", "The d shell of Sc is wide enough to take in part of the neighbours' states, so its weight in the filled states can be too high.", "These states are calculated without spin–orbit coupling, which would split Se 4p.", "The remaining notes are on the crystal's structure and ground state.", "A real form can lie above another if it is made at high pressure or temperature. DFT can also misrank two forms, as r²SCAN puts rutile above anatase, and hcp Co above bcc.", "r²SCAN puts Cu's and Ag's filled d levels too high, so such a compound's gap is typically 0.6 to 1.1 eV too narrow, and can close."], "caution": "The crystal's structure or ground state is in some doubt; see the notes after the results.", "values": {"filled_shells": {"Ag 4d": {"electrons_per_atom": 9.8, "centre_eV": -3.76, "lower_mark_eV": -4.7, "upper_mark_eV": -2.0}, "Sc 3d": {"electrons_per_atom": 1.6, "centre_eV": null, "lower_mark_eV": null, "upper_mark_eV": -1.2}, "Se 4p": {"electrons_per_atom": 4.8, "centre_eV": -2.98, "lower_mark_eV": -4.9, "upper_mark_eV": -1.0}}, "shares_within_0.3_eV_of_the_valence_band_top_percent": {"Se 4p": 72, "Ag 4d": 19, "Sc 3d": 6, "the rest": 3}, "shares_within_0.3_eV_of_the_conduction_band_bottom_percent": {"Sc 3d": 81, "Se 4p": 6, "Ag 4d": 1, "the rest": 12}, "shares_of_the_highest_filled_state_percent": {"Se 4p": 76, "Ag 4d": 19, "Sc 3d": 4, "the rest": 1}, "shares_of_the_lowest_empty_state_percent": {"Sc 3d": 76, "Se 4p": 5, "Ag 4d": 1, "the rest": 18}}, "structure": {"cell": {"a": 3.988, "b": 6.775, "c": 13.224}, "sites": [["Ag", "4a", 0.0245, 0.2133, 0.3811], ["Sc", "4a", 0.2254, 0.7196, 0.3698], ["Se", "4a", 0.224, 0.5765, 0.7252], ["Se", "4a", 0.2303, 0.9709, 0.531]], "relaxed_in": "r²SCAN", "starting_structure": "a calculated one from the Materials Project"}, "ground_state": {"method": "r²SCAN", "program": "our DFT code", "energy_above_hull_meV_per_atom": 18, "magnetic_order": "none"}, "notes_on_the_results": {"notes": ["Part of Sc 3d lies far down, among the s bands, which pull its lower mark down to −8.7 eV, and can pull its centre too, which comes out at −2.94 eV, so neither is given as a value.", "The remaining notes are on the crystal's structure and ground state.", "Another structure of this formula, one from the Materials Project in space group P-3m1, lies 18 meV per atom below the crystal."]}, "run_times": {"this_property": ["Our DFT code, r²SCAN single point with density of states (16 atoms, 84 k-points, 560-point k-mesh for the density of states): 77 s on 16 vCPUs (AMD EPYC)."]}}